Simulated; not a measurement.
{"formula": "Sc2Zn3In3", "space_group": "Pmmm", "property": "electric field gradients and quadrupole couplings", "method": {"name": "r²SCAN", "program": "dft", "known_error": "In our tests on 74 crystals, 83 quadrupole couplings of various elements lay typically 10% from the measured ones, and within 25% four times in five, though small ones can be far off."}, "notes": ["The gradients are for atoms at rest. Vzz is the tensor's principal value of largest size. A coupling is the size of eQVzz/h, for the isotope's tabulated quadrupole moment Q (Stone, IAEA, INDC(NDS)-0833, 2021). A site's number counts its element's sites in the structure's order.", "Spin–orbit coupling is left out, which can move the gradients at and beside In. In our tests it moved some heavy elements' by next to nothing, and Bi's in Bi₂Se₃ by over half."], "caution": "Some of these results are doubtful; see the notes after them.", "values": {"sites": {"Sc": {"Vzz_1e21_V_per_m2": 0.07, "asymmetry": 0.13, "isotope": "45Sc", "quadrupole_coupling_size_MHz": 0.36, "highest_NQR_line_MHz": 0.077}, "Zn1": {"Vzz_1e21_V_per_m2": 2.74, "asymmetry": 0.16, "isotope": "67Zn", "quadrupole_coupling_size_MHz": 8.09, "highest_NQR_line_MHz": 2.41}, "Zn2": {"Vzz_1e21_V_per_m2": 2.91, "asymmetry": 0.11, "isotope": "67Zn", "quadrupole_coupling_size_MHz": 8.58, "highest_NQR_line_MHz": 2.57}, "In1": {"Vzz_1e21_V_per_m2": 10.5, "asymmetry": 0.04, "Vzz_axis": "along b", "isotope": "115In", "quadrupole_coupling_size_MHz": 196, "highest_NQR_line_MHz": 32.7}, "In2": {"Vzz_1e21_V_per_m2": 10.6, "asymmetry": 0.04, "Vzz_axis": "along a", "isotope": "115In", "quadrupole_coupling_size_MHz": 198, "highest_NQR_line_MHz": 32.9}, "In3": {"Vzz_1e21_V_per_m2": 10.8, "asymmetry": 0.03, "Vzz_axis": "along a", "isotope": "115In", "quadrupole_coupling_size_MHz": 202, "highest_NQR_line_MHz": 33.6}}}, "structure": {"cell": {"a": 4.255, "b": 4.28, "c": 8.476}, "sites": [["Sc", "2q", 0, 0, 0.244], ["Zn", "1b", 0.5, 0, 0], ["Zn", "2t", 0.5, 0.5, 0.2366], ["In", "1d", 0.5, 0, 0.5], ["In", "1e", 0, 0.5, 0], ["In", "1g", 0, 0.5, 0.5]], "relaxed_in": "r²SCAN", "starting_structure": "a calculated one from the Alexandria database"}, "ground_state": {"method": "r²SCAN", "program": "dft", "energy_above_hull_meV_per_atom": 26, "magnetic_order": "none"}, "notes_on_the_results": {"notes": ["By Löwdin's projections, In1's p orbital along the axis of Vzz holds 0.73 electrons, and the two across it 0.93 each on average; In2's p orbital along the axis of Vzz holds 0.95 electrons, and the two across it 1.04 each on average; In3's p orbital along the axis of Vzz holds 0.72 electrons, and the two across it 0.91 each on average. These counts move charge from anions to cations, so they compare only between sites with like neighbours, and to about 0.03 electron. In our tests an imbalance of under 0.2 electron followed the gradient poorly.", "At Sc, Zn1 and Zn2, a coarser mesh of k-points may change the gradient by up to a quarter, or by 0.04 × 10²¹ V/m² where it is small."]}, "run_times": {"this_property": ["r²SCAN single point with electric field gradients, 2 runs (8 atoms): 11 s (1,210 k-points) and 17 s (2,548 k-points) on 16 vCPUs (AMD EPYC).", "r²SCAN single point (8 atoms, 512 k-points): 25 s on 4 vCPUs (AMD EPYC).", "Together these used 9.1 vCPU-minutes."]}}